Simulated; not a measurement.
{"formula": "Nb6CP2", "space_group": "C2/m", "property": "relaxed structure and formation energy", "method": {"name": "r²SCAN", "program": "dft", "known_error": "On compounds other than oxides and halides in our tests, it missed measured formation enthalpies by 0.06 eV per atom and volumes by 1.6% on average. Its competing phases and elements may have used any of our builds. Put on one zero, their energies agreed within 0.13 meV per atom in nine of ten, but about one magnetic run in fifty ended in another state."}, "notes": ["A learned potential took the relaxation's first steps, and DFT finished it. No distortion of lower symmetry was looked for, except any that an order of spins or orbitals brings, so the crystal may be unstable against one.", "The hull is built from a list of measured and predicted phases of these elements, in the same method. Most of those were relaxed by a learned potential and then loosely by DFT, which in a few left the potential's cell as it was.", "In our tests the cohesive energies of 22 transition metals missed by 0.4 eV per atom on average, and a compound carries its elements' errors in proportion.", "The states at the Fermi level are averaged over about 0.1 eV.", "A label such as Nb1 counts that element's sites, in the structure's order.", "The formation energy is relative to bcc Nb, graphite and black P (measured enthalpies usually start from red P or else from white P, which lies higher).", "Our list of phases has no other structure of this formula, so none was compared."], "structure": {"cell": {"a": 10.448, "b": 3.349, "c": 7.817, "beta": 91.39}, "sites": [["Nb", "4i", 0.0476, 0, 0.7274], ["Nb", "4i", 0.3524, 0, 0.5664], ["Nb", "4i", 0.3664, 0, 0.9496], ["C", "2a", 0, 0, 0], ["P", "4i", 0.2623, 0, 0.2481]], "relaxed_in": "r²SCAN", "before_relaxation": {"source": "a calculated one from the Alexandria database", "space_group": "C2/m", "cell": {"a": 10.552, "b": 3.352, "c": 7.847, "beta": 91.17}, "sites": [["Nb", "4i", 0.0479, 0, 0.7264], ["Nb", "4i", 0.3527, 0, 0.5664], ["Nb", "4i", 0.3671, 0, 0.9492], ["C", "2a", 0, 0, 0], ["P", "4i", 0.2628, 0, 0.2476]]}}, "values": {"formation_energy_eV_per_atom": -0.803, "energy_above_hull_meV_per_atom": 14, "cohesive_energy_eV_per_atom": 6.69, "band_gap_eV": 0.0, "states_at_fermi_level_per_eV_per_atom": 0.41, "unenhanced_sommerfeld_coefficient_mJ_per_K2_per_mol_of_atoms": 0.97, "density_g_per_cm3": 7.67, "volume_Å3_per_atom": 15.19, "magnetic_order": "none", "dimensions_of_bonding": 3, "is_polar": false, "nearest_neighbours_Å": {"Nb–C": 2.2, "Nb–P": 2.54}, "neighbours": {"Nb1": "1 C at 2.20 Å, 2 P at 2.60 Å and 11 Nb at 2.90 to 3.45 Å [1 more P at 3.25 Å]", "Nb2": "3 P (2 at 2.54 and 1 at 2.64 Å) and 11 Nb at 2.89 to 3.45 Å", "Nb3": "2 C at 2.21 Å (99° apart), 3 P (1 at 2.60 and 2 at 2.63 Å) and 10 Nb at 2.88 to 3.35 Å", "C": "6 Nb (2 at 2.20 and 4 at 2.21 Å) [CNb₆ octahedron, angles 81 to 99°]", "P": "8 Nb at 2.54 to 2.64 Å"}, "lowest_mixture_of_other_formulas": [{"formula": "Nb2P", "space_group": "Pmma", "share_of_atoms": 0.667, "formation_energy_eV_per_atom": -0.931, "structure_is_from": "the Materials Project"}, {"formula": "Nb2C", "space_group": "Pnma", "share_of_atoms": 0.333, "formation_energy_eV_per_atom": -0.591, "structure_is_from": "the Materials Project"}], "energy_above_that_mixture_meV_per_atom": 14}, "notes_on_the_results": {"notes": ["Through its 1 C and 2 P, Nb1 shares edges with 4 Nb, and corners with 11 Nb (Nb–P/C–Nb 71 to 180°). Through its 3 P, Nb2 shares edges with 4 Nb, and corners with 13 Nb (Nb–P–Nb 71 to 139°). Through its 2 C and 3 P, Nb3 shares edges with 9 Nb, and corners with 13 Nb (Nb–C/P–Nb 89 to 180°).", "No lower state came from starting with parallel spins."]}, "run_times": {"relaxation_and_ground_state": ["The learned potential PET-MAD, first guess at the structure, which DFT may not use (9 atoms): 14 s on 4 vCPUs (Intel Xeon).", "r²SCAN single point, 2 runs (9 atoms): 11 s (288 k-points, light settings) and 14 s (80 k-points, spin-polarised) on 4 vCPUs (AMD EPYC).", "r²SCAN single point, 3 runs (9 atoms): from 8 s to 9 s (both of those: 288 k-points, spin-polarised, light settings) on 16 vCPUs (AMD EPYC), summing to 26 s.", "r²SCAN relaxation (9 atoms, 288 k-points, 8 steps): 13 s on 16 vCPUs (AMD EPYC).", "r²SCAN single point with band energies (9 atoms, 324 k-points, bands at 451 k-points): 12 s on 16 vCPUs (AMD EPYC).", "Together these used 16 vCPU-minutes."]}}